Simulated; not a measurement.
{"formula": "AuSn", "space_group": "P6_3/mmc", "property": "relaxed structure and ground state", "method": {"name": "vdW-DF-cx", "program": "VASP 6.6.1", "in_general": "The crystal is relaxed with density functional theory in VASP, a plane-wave PAW code, using vdW-DF-cx, a nonlocal van der Waals functional, with spin. DFT starts from a learned potential's guess (PET-MAD or PET-OMat) where that lies near the starting structure, and from the starting structure too where the guess goes far. A few collinear magnetic orders are tried wherever a moment survives, and the relaxation keeps the starting symmetry unless such an order lowers it. All this is at 0 K, for perfectly ordered crystals, without zero-point energy, spin–orbit coupling or a Hubbard U. VASP gives the energies, forces and stresses, and our own optimiser moves the atoms and the cell, with the stress corrected for the finite cutoff."}, "structure": {"cell": {"a": 4.337, "c": 5.589}, "sites": [["Au", "2a", 0, 0, 0], ["Sn", "2c", "1/3", "2/3", 0.25]], "relaxed_in": "vdW-DF-cx", "starting_structure": "a measured one from the Crystallography Open Database", "before_relaxation": {"space_group": "P6_3/mmc", "cell": {"a": 4.323, "c": 5.523}, "sites": [["Au", "2a", 0, 0, 0], ["Sn", "2c", "1/3", "2/3", 0.25]]}}, "values": {"volume_Å3_per_atom": 22.76, "density_g_per_cm3": 11.52, "formation_energy_eV_per_atom": -0.166, "band_gap_eV": 0.0, "magnetic_order": "none"}, "measured": ["Measured at an unlisted temperature: a = 4.323 Å and c = 5.523 Å (Zeitschrift für Physikalische Chemie, Abteilung B: Chemie der Elementarprozesse, Aufbau der Materie 14, 91, 1931; COD 1510301). Cells that old were often given in kX units, and so may be 0.2% too short. The relaxed volume is 1.9% larger."], "notes_on_the_results": {"notes": ["Relaxed AuSn: space group P6_3/mmc, 4 atoms in the primitive cell, 22.76 Å³ per atom, 11.52 g/cm³", "Neighbours: Au has 2 Au at 2.79 Å and 6 Sn at 2.87 Å. Sn has 6 Au at 2.87 Å. The shortest Sn–Sn distance is 3.75 Å.", "Formation energy: −0.166 eV per atom, from fcc Au (space group Fm-3m) and white Sn (space group I4_1/amd; vdW-DF-cx puts this form 56 meV per atom lower than grey Sn).", "Magnetism: no moments. No lower state came from starting with parallel spins.", "Band gap (vdW-DF-cx): none, so it is a metal. The density of states at the Fermi level, averaged over about 0.1 eV, is 0.33 per eV per atom."]}, "run_times": {"this_calculation": ["VASP, vdW-DF-cx single point, 3 runs (4 atoms, light settings): from 23 s (384 k-points) to 38 s (384 k-points, spin-polarised) on 16 vCPUs, summing to 85 s.", "The learned potential PET-OMat, finite-difference Hessian to precondition DFT's relaxation, 2 runs (4 atoms): 8 s each on 4 vCPUs (Intel Xeon).", "VASP, vdW-DF-cx relaxation, 2 runs (4 atoms): 69 s (294 k-points, 3 steps) and 3.4 min (1,440 k-points, 4 steps) on 16 vCPUs.", "VASP, vdW-DF-cx single point with band energies (4 atoms, 567 k-points, bands at 114 k-points): 75 s on 16 vCPUs (Intel Xeon).", "Together these used 1.9 vCPU-hours."]}}